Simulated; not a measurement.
{"formula": "V2Mo2O11", "space_group": "R-3m", "property": "lattice thermal conductivity", "of": {"temperature_K": 300}, "method": {"name": "harmonic phonons by finite displacements in r²SCAN+rVV10", "program": "Our DFT code for the forces and phonopy 4.13 for the interpolation, with our own scripts for the force constants and sums", "known_error": "In our tests of r²SCAN, 11 of 136 crystals with a measured structure had an imaginary mode, and in 7 crystals whose lowest mode was at 20i to 73i cm⁻¹, VASP's lay within 9 cm⁻¹ of it."}, "notes": ["Wavevectors q are in the reciprocal axes of the conventional cell."], "caution": "The crystal's structure or ground state is in some doubt; see the notes after the results.", "structure": {"cell": {"a": 5.393, "c": 24.456}, "sites": [["V", "6c", 0, 0, 0.1304], ["Mo", "6c", 0, 0, 0.387], ["O", "6c", 0, 0, 0.317], ["O", "9d", 0.5, 0, 0.5], ["O", "18h", 0.1559, 0.8441, 0.0795]], "relaxed_in": "r²SCAN+rVV10", "starting_structure": "a calculated one from the Open Quantum Materials Database"}, "values": {"conductivity_W_per_m_K": null}, "ground_state": {"method": "r²SCAN+rVV10", "program": "our DFT code", "energy_above_hull_meV_per_atom": 114, "magnetic_order": "none"}, "notes_on_the_results": {"notes": ["No conductivity was calculated, since the Boltzmann equation needs every phonon to be real.", "There are imaginary modes at 4 of the 4 wavevectors that were calculated. The lowest calculated mode is 460i cm⁻¹ at q = (0, 0, 3/2). It has 61% of its kinetic energy on O and 39% on V, and moves the atoms mostly perpendicular to c. O moves furthest. So the crystal would distort at 0 K.", "The remaining notes are on the crystal's structure and ground state.", "At its size, the gap in r²SCAN+rVV10 is typically 20 to 40% too narrow, by our tests, and can be under half the real one."]}, "run_times": {"this_property": ["Our DFT code, r²SCAN+rVV10 single point (15 atoms, 256 k-points): 24 s on 4 vCPUs (AMD EPYC).", "Our DFT code, r²SCAN+rVV10 single point, 49 runs: from 17 s (15 atoms, 256 k-points) to 71 s (30 atoms, 128 k-points) on 16 vCPUs, summing to 33 min.", "Our DFT code, r²SCAN DFPT permittivity and Born charges with their ground state (15 atoms, 108 k-points, further k-points of its own for the field's response): 19 s on 16 vCPUs (AMD EPYC).", "phonopy, phonon spectrum and thermal properties from given force constants (15 atoms): 5 s on 4 vCPUs (AMD EPYC).", "phonopy, phonon density of states from given force constants (15 atoms): 4 s on 4 vCPUs (AMD EPYC).", "Together these used 8.9 vCPU-hours."]}}